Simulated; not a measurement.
{"formula": "Ag3VO4", "space_group": "C2/c", "property": "relaxed structure and formation energy", "method": {"name": "r²SCAN", "program": "dft", "known_error": "On oxides and halides in our tests, it missed measured formation enthalpies by 0.07 eV per atom and volumes by 1% on average. Its competing phases and elements may have used any of our builds. Put on one zero, their energies agreed within 0.13 meV per atom in nine of ten, but about one magnetic run in fifty ended in another state."}, "notes": ["A learned potential took the relaxation's first steps, and DFT finished it. No distortion of lower symmetry was looked for, except any that an order of spins or orbitals brings, so the crystal may be unstable against one.", "The hull is built from a list of measured and predicted phases of these elements, in the same method. Most of those were relaxed by a learned potential and then loosely by DFT, which in a few left the potential's cell as it was.", "In our tests the cohesive energies of 22 transition metals missed by 0.4 eV per atom on average, and a compound carries its elements' errors in proportion.", "A label such as Ag1 counts that element's sites, in the structure's order.", "The formation energy is relative to fcc Ag, bcc V and O₂ molecules.", "r²SCAN puts Cu's and Ag's filled d levels too high, so such a compound's gap is typically 0.8 to 1.5 eV too narrow, and can close."], "structure": {"cell": {"a": 10.083, "b": 4.986, "c": 10.202, "beta": 115.64}, "sites": [["Ag", "4a", 0, 0, 0], ["Ag", "8f", 0.2378, 0.4528, 0.0945], ["V", "4e", 0, 0.5358, 0.25], ["O", "8f", 0.0931, 0.3329, 0.3979], ["O", "8f", 0.1207, 0.2653, 0.7127]], "relaxed_in": "r²SCAN", "before_relaxation": {"source": "a measured one from the Crystallography Open Database", "space_group": "C2/c", "cell": {"a": 10.177, "b": 4.979, "c": 10.215, "beta": 115.69}, "sites": [["Ag", "4a", 0, 0, 0], ["Ag", "8f", 0.2398, 0.4592, 0.0977], ["V", "4e", 0, 0.5362, 0.25], ["O", "8f", 0.0936, 0.3343, 0.3973], ["O", "8f", 0.1185, 0.2639, 0.7107]]}}, "values": {"formation_energy_eV_per_atom": -1.264, "energy_above_hull_meV_per_atom": 0, "cohesive_energy_eV_per_atom": 4.34, "band_gap_eV": 1.16, "gap_is_direct": false, "least_direct_gap_eV": 1.47, "density_g_per_cm3": 6.3, "volume_Å3_per_atom": 14.45, "magnetic_order": "none", "dimensions_of_bonding": 3, "is_polar": false, "nearest_neighbours_Å": {"V–O": 1.72, "Ag–O": 2.16}, "neighbours": {"Ag1": "4 O (2 at 2.36 and 2 at 2.38 Å) and 4 Ag (2 at 3.13 and 2 at 3.19 Å) [AgO₄ square, angles 82 to 98°]", "Ag2": "4 O (2 at 2.16 to 2.18 and 2 at 2.46 to 2.53 Å, the nearest two 179° apart), 3 Ag (1 at 2.88, 1 at 3.13 and 1 at 3.19 Å) and 2 V at 3.19 and 3.29 Å", "V": "4 O (2 at 1.72 and 2 at 1.73 Å) [VO₄ tetrahedron]", "O1": "1 V at 1.72 Å and 3 Ag (1 at 2.18, 1 at 2.36 and 1 at 2.53 Å)", "O2": "1 V at 1.73 Å and 3 Ag (1 at 2.16, 1 at 2.38 and 1 at 2.46 Å)"}, "lowest_mixture_of_other_formulas": [{"formula": "AgVO3", "space_group": "Cm", "share_of_atoms": 0.625, "formation_energy_eV_per_atom": -1.854, "structure_is_from": "the Materials Project"}, {"formula": "Ag2O", "space_group": "Pn-3m", "share_of_atoms": 0.375, "formation_energy_eV_per_atom": -0.148, "structure_is_from": "the Materials Project"}], "energy_above_that_mixture_meV_per_atom": -49}, "measured": ["Measured at 100 K: a = 10.177 Å, b = 4.979 Å, c = 10.215 Å and β = 115.69° (Cloet et al., Chemistry of Materials, 2012; COD 4001677). The relaxed volume is 0.9% smaller. In the measured cell, the relaxed fractional coordinates put every atom within 0.05 Å of its measured place.", "The measured highest Raman-active phonon that isn't an LO mode is 822 cm⁻¹, at room temperature, by Raman spectroscopy, on a powder (Cruvinel et al., Ceramics International, 2024).", "The measured static permittivity is 13, at room temperature, by impedance spectroscopy, on a polycrystal (Cloet et al., Chemistry of Materials, 2012).", "Measured: volume 14.55 Å³/atom (153 K, diffraction).", "Measured: volume 14.58 Å³/atom (100 K, diffraction)."], "notes_on_the_results": {"notes": ["Through its 4 O, each Ag shares edges with 2 Ag, and corners with 4 Ag (Ag–O–Ag 81 to 118°) and 4 V. Through its 4 O, V shares corners with 12 Ag.", "Another structure of this formula, one from the Materials Project in space group I-42m, lies 37 meV per atom above the crystal.", "The relaxed crystal is itself among the listed phases, one from the Materials Project, and the Materials Project or the COD lists a sample in its space group.", "No lower state came from starting with parallel or opposed spins.", "The band gap is indirect, from a point near k = (0, 0.59, 0) to a point near k = (0, 0.13, 0). The least direct gap lies at a point near k = (0, 0.3, 0). Here k is in the reciprocal axes of the conventional cell."]}, "run_times": {"relaxation_and_ground_state": ["r²SCAN single point, 3 runs (16 atoms): from 9 s (30 k-points, light settings) to 18 s (50 k-points, spin-polarised) on 4 vCPUs (AMD EPYC), summing to 41 s.", "r²SCAN single point (16 atoms, 192 k-points): 9 s on 16 vCPUs (AMD EPYC).", "r²SCAN relaxation (16 atoms, 50 k-points, 7 steps): 11 s on 16 vCPUs (AMD EPYC).", "r²SCAN single point with band energies (16 atoms, 50 k-points, bands at 98 k-points): 10 s on 16 vCPUs (AMD EPYC).", "r²SCAN single point with band energies, 2 runs (16 atoms, 50 k-points): 14 s (bands at 15 k-points) and 17 s (bands at 27 k-points) on 4 vCPUs (AMD EPYC).", "Together these used 13 vCPU-minutes."]}}